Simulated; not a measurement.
{"formula": "Ca5Pd6Ge6", "space_group": "Im-3m", "property": "phonon-limited electrical resistivity", "method": {"name": "Harmonic phonons and their coupling to the electrons by linear response in r²SCAN, without spin–orbit coupling, and then the Boltzmann equation, whose result our own script scales to the converged plasma energy", "program": "dft", "known_error": "In our tests it gave 0.35 to 1.6 times the measured resistivities of 37 compounds, and typically 0.85 times."}, "notes": ["The mesh of phonons stands for a supercell 15 Å wide. The electrons' smearing of 0.4 eV, with which the phonons were calculated, can hide a weak charge-density wave. For the sums over the Fermi surface, the phonons and their coupling were interpolated onto a much denser mesh.", "The wire is a square one along an edge of the cubic cell, whose walls scatter every electron diffusely. Wires in other directions may differ: in our two tests on cubic metals, they gave up to 7% more in NiAl, and about twice as much in ReO₃."], "structure": {"cell": {"a": 8.776}, "sites": [["Ca", "2a", 0, 0, 0], ["Ca", "8c", 0.25, 0.25, 0.25], ["Pd", "12d", 0.25, 0, 0.5], ["Ge", "12e", 0.3482, 0, 0]], "relaxed_in": "r²SCAN", "starting_structure": "a measured one from the Crystallography Open Database"}, "values": {"resistivity_300K_microohm_cm": 20, "resistivity_rise_300K_percent_per_K": 0.36, "resistivity_77K_microohm_cm": 3.3, "resistivity_of_8nm_wire_along_best_of_three_axes_300K_microohm_cm": 50, "current_weighted_mean_free_path_300K_nm": 12, "drude_lifetime_300K_fs": 16, "electronic_thermal_conductivity_by_wiedemann_franz_300K_W_per_m_K": 37, "plasma_energy_eV": 3.9, "root_mean_square_fermi_speed_1e6_m_per_s": 0.64, "states_of_both_spins_at_fermi_level_per_eV_per_atom": 0.29, "electron_phonon_coupling_lambda": null, "transport_electron_phonon_coupling": 0.26, "phonon_energy_below_which_half_of_the_transport_coupling_lies_meV": 14, "phonon_energy_below_which_half_of_the_resistivity_at_77K_lies_meV": 12}, "ground_state": {"method": "r²SCAN", "program": "dft", "energy_above_hull_meV_per_atom": 0, "magnetic_order": "none"}, "notes_on_the_results": {"notes": ["In μΩ cm, the resistivity is 1207 times the transport coupling, λ_tr, over the square of the plasma energy in eV, times 0.97 for how fully 300 K excites the phonons, and times 1.00 for the rest: the current favours the states that scatter least, and the bands change within kT of the Fermi level. The rise with temperature and the value at 77 K are by Ziman's formula, which at 77 K lay 10 to 80% above the full Boltzmann equation in our tests.", "The mean free path isn't scaled to the converged plasma energy, and its convergence with the mesh for the Fermi surface wasn't checked. With an eighth of the points on the mesh for the Fermi surface, the resistivity comes out 7% lower, and the wire's differs by 1%. That is usually mostly the coarser mesh's own error, and no error bar. The full mesh's density of states is within 3% of the converged one. The phonons' own mesh wasn't refined.", "λ comes out at 0.25, but isn't among the values, since it isn't shown to be converged with the meshes.", "The calculation of its superconductivity also tried meshes that this one didn't, and came to λ = 0.25."]}, "run_times": {"this_property": ["r²SCAN single point, 2 runs (17 atoms): 9 s (3×3×3 k-mesh) and 25 s (7×7×7 k-mesh) on 4 vCPUs (AMD EPYC).", "r²SCAN relaxation (17 atoms, 5×5×5 k-mesh, 3 steps): 8 s on 16 vCPUs (AMD EPYC).", "r²SCAN DFPT electron–phonon coupling with its ground state, Boltzmann resistivity and Eliashberg equations (17 atoms, 4×4×4 k-mesh, 2×2×2 q-mesh, 12×12×12 fine k- and q-mesh): 2.4 h on 60 vCPUs (Intel Xeon).", "Together these used 144 vCPU-hours."]}}